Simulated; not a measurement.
{"formula": "PdF2", "space_group": "P4_2/mnm", "property": "refractive index and optical absorption", "method": {"name": "r²SCAN by independent particles, moved to HSE06's gap, without excitons, local fields, phonons or spin–orbit coupling", "program": "dft", "known_error": "We have no test on magnets, and in our tests on 54 other crystals with direct gaps over 1.2 eV, it missed the refractive index measured below the gap by 3% on average."}, "notes": ["The onsets share the error of HSE06's gap. In our one test on a magnet of a 4d or 5d metal HSE06's gap was about 2 eV wider than the measured one, and in 44 magnetic insulators of 3d metals it missed by 0.7 eV on average.", "The remaining notes are on the crystal's structure and ground state.", "r²SCAN can choose the wrong magnetic order, or give one to a crystal that really has none."], "caution": "Some of these results are doubtful; see the notes after them.", "structure": {"cell": {"a": 5.018, "c": 3.347}, "sites": [["Pd", "2a", 0, 0, 0], ["F", "4f", 0.3029, 0.3029, 0]], "relaxed_in": "r²SCAN", "starting_structure": "a measured one from the Crystallography Open Database"}, "values": {"refractive_index_at_long_wavelengths": 1.9, "electronic_permittivity": 3.61, "refractive_index_at_589_nm": 2.0, "refractive_index_at_589_nm_by_polarisation": {"across c": 2.03, "along c": 1.94}, "birefringence_at_long_wavelengths": 0.053, "birefringence_at_589_nm": 0.085, "abbe_number": 11, "onset_of_direct_absorption_at_1_per_μm_eV": 3.64, "onset_above_band_gap_eV": 0.41, "onset_of_direct_absorption_at_10_per_μm_eV": 3.69, "direct_absorption_at_589_nm_per_μm": 0, "efficiency_of_an_ideal_solar_cell_0.5_μm_thick_by_direct_absorption_percent": 1.1}, "ground_state": {"method": "r²SCAN", "program": "dft", "energy_above_hull_meV_per_atom": 0, "magnetic_order": "antiferromagnetic"}, "notes_on_the_results": {"notes": ["Every transition is moved up by 1.78 eV, which makes the least direct gap 3.23 eV, as in HSE06. That is also its band gap.", "The transition across r²SCAN's least direct gap, at M, is forbidden or nearly so: its Kane energy 2|p|²/m is under 0.01 eV. No transition at that point up to 3.0 eV higher has a mean Kane energy of 1 eV.", "Direct absorption that is under 1 per μm, but can still matter in a thick piece, begins at the least direct gap of 3.23 eV.", "The polarisations' onsets lie close together: their spread, from where one reaches 1 per μm to where all do, is 0.07 eV.", "Up to 10 eV, the mean ε₂, smoothed, has peaks of 6.7 at 4.0 eV, 3.2 at 4.9 eV, 2.3 at 5.6 eV and 4.3 at 8.0 eV.", "The shift exceeds the gap that it corrects, so the strength of the absorption near the edge is uncertain. Where that absorption is strong, the index is uncertain too, even at long wavelengths. In a magnet one shift for all transitions is crude, and those within an ion's own shell, which colour many such crystals, are missing.", "The remaining notes are on the crystal's structure and ground state.", "Without a U, the gap in r²SCAN of a compound with moments on an open d shell can be several times too narrow."]}, "run_times": {"this_property": ["HSE06 single point with band energies (6 atoms, 108 k-points, bands at 3 k-points, spin-polarised): 28 s on 16 vCPUs (AMD EPYC).", "r²SCAN single point with independent-particle optics, 2 runs (6 atoms, 432 k-points, spin-polarised): 32 s (1 k-point for the optics, 19 empty bands) and 2.8 min (29 empty bands) on 4 vCPUs.", "Together these used 21 vCPU-minutes."]}}